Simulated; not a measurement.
{"formula": "K6YbI8", "space_group": "Fm-3m", "property": "relaxed structure and formation energy", "method": {"name": "r²SCAN+rVV10", "program": "our DFT code", "known_error": "On compounds with a large volume per atom in our tests, it missed measured formation enthalpies by 0.06 eV per atom and volumes by 1.7% on average. Its competing phases and elements may have used any of our builds. Put on one zero, their energies agreed within 0.13 meV per atom in nine of ten, but about one magnetic run in fifty ended in another state."}, "notes": ["A learned potential took the relaxation's first steps, and DFT finished it. No distortion of lower symmetry was looked for, except any that an order of spins or orbitals brings, so the crystal may be unstable against one.", "The values with spin–orbit coupling rest on a further run, with no atom moved. All the others leave it out. In our tests on six compounds, our DFT code and VASP differed by 0.01 eV per atom on average in the coupling's effect on the formation energy.", "The hull is built from a list of measured and predicted phases of these elements, in the same method. Most of those were relaxed by a learned potential and then loosely by DFT, which in a few left the potential's cell as it was.", "A label such as I1 counts that element's sites, in the structure's order.", "The formation energy is relative to bcc K, fcc Yb and solid I₂.", "Our list of phases has no other structure of this formula, so none was compared.", "r²SCAN binds trivalent Yb too weakly, by about 0.6 eV for each Yb atom beyond its usual error, and divalent YbCl₂ by 0.4, in our tests against measurement.", "With spin–orbit coupling a gap in r²SCAN+rVV10 is usually too narrow, so it needn't be nearer the real one than the gap without."], "values": {"formation_energy_eV_per_atom": -1.694, "energy_above_hull_meV_per_atom": 11, "cohesive_energy_eV_per_atom": 2.99, "band_gap_eV": 1.05, "gap_is_direct": true, "least_direct_gap_eV": 1.05, "density_g_per_cm3": 3.51, "volume_Å3_per_atom": 44.81, "magnetic_order": "none", "formation_energy_with_spin_orbit_eV_per_atom": -1.67, "band_gap_with_spin_orbit_eV": 0.49, "least_direct_gap_with_spin_orbit_eV": 0.49, "dimensions_of_bonding": 3, "is_polar": false, "nearest_neighbours_Å": {"Yb–I": 3.15, "K–I": 3.48}, "neighbours": {"K": "6 I (2 at 3.48 and 4 at 3.49 Å) [KI₆ octahedron, angles 79 to 101°]", "Yb": "6 I at 3.15 Å [YbI₆ octahedron]", "I1": "6 K at 3.48 Å", "I2": "1 Yb at 3.15 Å and 4 K at 3.49 Å"}, "lowest_mixture_of_other_formulas": [{"formula": "KI", "space_group": "Fm-3m", "share_of_atoms": 0.667, "formation_energy_eV_per_atom": -1.693, "structure_is_from": "the Materials Project"}, {"formula": "KYbI3", "space_group": "Cmcm", "share_of_atoms": 0.333, "formation_energy_eV_per_atom": -1.729, "structure_is_by_analogy": true}], "energy_above_that_mixture_meV_per_atom": 11}, "structure": {"cell": {"a": 13.906}, "sites": [["K", "24d", 0, 0.25, 0.25], ["Yb", "4a", 0, 0, 0], ["I", "8c", 0.25, 0.25, 0.25], ["I", "24e", 0.2266, 0, 0]], "relaxed_in": "r²SCAN+rVV10", "before_relaxation": {"source": "a guess, made by putting other elements into another crystal's structure, and relaxing or resizing it with learned potentials", "space_group": "Fm-3m", "cell": {"a": 14.312}, "sites": [["K", "24d", 0, 0.25, 0.25], ["Yb", "4a", 0, 0, 0], ["I", "8c", 0.25, 0.25, 0.25], ["I", "24e", 0.2209, 0, 0]]}}, "notes_on_the_results": {"notes": ["No moments survive from a start with parallel spins.", "The band gap is direct, at Γ. r²SCAN puts ytterbium's filled 4f states too high, so the real gap may be much wider than r²SCAN's."]}, "run_times": {"relaxation_and_ground_state": ["The learned potential PET-MAD, first guess at the structure, which DFT may not use (15 atoms): 12 s on 4 vCPUs (AMD EPYC).", "Our DFT code, r²SCAN+rVV10 single point, 2 runs (15 atoms): 14 s (2×2×2 k-mesh) and 18 s (16 k-points, spin-polarised) on 4 vCPUs (Intel Xeon).", "Our DFT code, r²SCAN+rVV10 relaxation (15 atoms, 16 k-points, 5 steps): 36 s on 4 vCPUs (Intel Xeon).", "Our DFT code, r²SCAN+rVV10 relaxation (15 atoms, 4×4×4 k-mesh, 2 steps): 6 s on 16 vCPUs (Intel Xeon).", "Our DFT code, r²SCAN+rVV10 single point with band energies (15 atoms, 16 k-points, bands at 22 k-points): 17 s on 16 vCPUs (Intel Xeon).", "Our DFT code, r²SCAN+rVV10 single point with band energies (15 atoms, 16 k-points, bands at 2 k-points): 21 s on 4 vCPUs (Intel Xeon).", "Our DFT code, r²SCAN+rVV10+SOC single point with band energies, 2 runs (15 atoms, 2×2×2 k-mesh): 18 s (with a search for the band edges over many further k-points) and 25 s (bands at 6 k-points) on 16 vCPUs (Intel Xeon).", "Together these used 24 vCPU-minutes."]}}